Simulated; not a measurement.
{"formula": "ZnSnAsP", "space_group": "I2_12_12_1", "property": "Mössbauer parameters", "of": {"nucleus": "119Sn"}, "method": {"name": "r²SCAN", "program": "dft", "known_error": "In our tests its isomer shifts missed 27 measured ones by 0.12 mm/s on average, and its splittings were typically a quarter off, and too large for tin(II)."}, "notes": ["The parameters are for atoms at rest. The splitting has the sign of eQVzz, for the excited nucleus's tabulated quadrupole moment Q of −132 mb (Stone, IAEA, INDC(NDS)-0833, 2021).", "The isomer shift is against CaSnO₃ or SnO₂, from the density at the nucleus by a straight line that is fitted to measured shifts. How well it ranks similar crystals hasn't been tested.", "Spin–orbit coupling is left out, which can move the gradients at and beside Sn. In our tests it moved some heavy elements' by next to nothing, and Bi's in Bi₂Se₃ by over half."], "structure": {"cell": {"a": 5.738, "b": 5.765, "c": 11.557}, "sites": [["Zn", "4c", 0, 0.25, 0.1164], ["Sn", "4c", 0, 0.25, 0.6237], ["As", "4a", 0.7791, 0, 0.25], ["P", "4b", 0.25, 0.0168, 0]], "relaxed_in": "r²SCAN", "starting_structure": "a calculated one, made by putting other elements into a structure from the Materials Project or the Crystallography Open Database and relaxing it with the learned potential PET-OMat"}, "values": {"sites": {"Sn": {"isomer_shift_mm_per_s": 1.73, "quadrupole_splitting_mm_per_s": 0.13, "Vzz_1e21_V_per_m2": -1.54, "asymmetry": 0.54, "Vzz_axis": "at 87° to its shortest bond (to P)"}}}, "ground_state": {"method": "r²SCAN", "program": "dft", "energy_above_hull_meV_per_atom": 5, "magnetic_order": "none"}, "notes_on_the_results": {"notes": ["By Löwdin's projections, Sn's valence shell holds 1.29 s and 2.21 p electrons, of which the p orbital along the axis of Vzz holds 0.75 electrons, and the two across it 0.73 each on average. These counts move charge from anions to cations, so they compare only between sites with like neighbours, and to about 0.03 electron. So small an imbalance says little about the gradient. In a few test crystals an s electron was worth about +3.6 mm/s of shift, and a p electron −0.4.", "The remaining notes are on the crystal's structure and ground state.", "At its size, the gap in r²SCAN is typically 20 to 40% too narrow, by our tests, and can be under half the real one."]}, "run_times": {"this_property": ["r²SCAN single point with electric field gradients (8 atoms, 200 k-points): 9 s on 4 vCPUs (AMD EPYC).", "r²SCAN single point (8 atoms, 200 k-points): 35 s on 4 vCPUs (Intel Xeon).", "Together these used 2.9 vCPU-minutes."]}}